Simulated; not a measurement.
{"series": "the reactions of one O vacancy (at O204, a vacancy of O) in a stack of amorphous SiO₂ on amorphous InGaZnO₄ (model 2), by the reagent", "what_changes": "the reagent", "about": "These values are gathered from the members' own records, and the series may have further members that aren't given here. A pair of members is compared in the methods that have both. The methods disagree on it if two put it in opposite orders, each by more than any stated margin, and it's otherwise too close to tell if one is within that margin. Signs are counted likewise. A percentage is null where the mean size is within the margin. Agreement between methods doesn't show that they're right.", "quantities": [{"quantity": "the barrier from the start, in eV", "methods_and_checks": ["Plane-wave PAW DFT, with waves that fade out about a cutoff of 510 eV and end at 561, the one k-point (¼, ¼, ¼) and 0.01 eV of Gaussian smearing. A learned potential proposed each route, and r²SCAN and HSE06 each relaxed its ends and its elastic band, unless a member's note says otherwise. The other hybrids are single points on HSE06's path, and the other functionals on r²SCAN's. Each member has its own lowest route, so the partner atoms can differ, as well as what the series changes. A route has a start and an end. Each is this route's own local minimum, with the reactants or the products side by side, and their lowest form can lie well under it. A site alone was relaxed once from the clean stack's structure, with no search for lower forms. Against 10 measured activation energies of H₂'s reaction with dangling bonds and of the H's loss, with zero-point terms, HSE06 was 0.35 eV off on average (16% of their size). That missed our marks, but beat predicting no change between like cases. The others' mean misses were: HISS 0.36 eV (17%), r²SCAN 0.39 eV (18%). At the Si and Ge of a channel, its barriers counted from H₂ in the gas were on average 0.33 eV too low (21%), and its energies to free an H atom 0.48 eV too high (18%). Some of the measured barriers count from H₂ dissolved in the oxide, which could move that first error by 0.1 eV (6%) either way. Those are all in Si, SiGe, SiC or SiO₂, and no other material's, passivant's or step's energy was checked."], "members": [{"member": "HCl", "note": "The step is Si–Si + HCl → Si–Cl + H–Si. In HSE06 and r²SCAN an atom over 5 Å away moves by over 0.4 Å between the ends, so the energies may include a change in the stack itself.", "HSE06": 0.42, "HISS": 0.45, "r²SCAN": 0.33, "r²SCAN+rVV10": 0.34, "RPBE": 0.45}, {"member": "HF", "note": "The step is Si–Si + HF → Si–F + H–Si. In HSE06 and r²SCAN an atom over 5 Å away moves by over 0.4 Å between the ends, so the energies may include a change in the stack itself. In r²SCAN another route's start, with the reactants placed otherwise, lies 0.19 eV under this one's, so the barrier from there is that much higher.", "HSE06": 1.05, "HISS": 1.11, "r²SCAN": 0.99, "r²SCAN+rVV10": 0.97, "RPBE": 1.11}, {"member": "H₂", "note": "The step is Si–Si + H₂ → Si–H + H–Si. In HSE06 an atom over 5 Å away moves by over 0.4 Å between the ends, so the energies may include a change in the stack itself.", "HSE06": 1.62, "HISS": 1.71, "r²SCAN": 1.56, "r²SCAN+rVV10": 1.55, "RPBE": 1.72}, {"member": "H₂O", "note": "The step is Si–Si + H₂O → Si–OH + H–Si. In HSE06 and r²SCAN the step between the relaxed ends differs from its name, as Si164–O246 is bonded at both ends. In HSE06 and r²SCAN an atom over 5 Å away moves by over 0.4 Å between the ends, so the energies may include a change in the stack itself. In HSE06 the path passes a well of at least 0.34 eV, so it is more than one step, and only one of its tops was climbed. In r²SCAN the path passes a well of at least 0.51 eV, so it is more than one step, and only one of its tops was climbed.", "HSE06": 0.49, "HISS": 0.55, "r²SCAN": 0.4, "r²SCAN+rVV10": 0.38, "RPBE": 0.57}, {"member": "an H atom", "note": "The step is Si–Si + a free H atom → Si• + H–Si, or a bridge of H. In HSE06 and r²SCAN an atom over 5 Å away moves by over 0.4 Å between the ends, so the energies may include a change in the stack itself.", "HSE06": 0.06, "HISS": 0.06, "LC-ωPBE": 0.07, "r²SCAN": 0.06, "r²SCAN+rVV10": 0.06, "RPBE": 0.06}], "agreement": {"margin": 0.05, "all methods": {"on_each_member's_sign": {"agree": 5, "disagree": 0}, "on_each_pair's_order": {"agree": 9, "disagree": 0, "too_close_to_tell": 1}}, "HISS against HSE06": {"on_each_member's_sign": {"agree": 5, "disagree": 0}, "on_each_pair's_order": {"agree": 10, "disagree": 0}, "mean_difference": 0.048, "mean_absolute_difference_as_percent_of_the_mean_size": 6.6, "mean_absolute_difference_in_changes_between_members_as_percent_of_their_mean_size": 5.6}, "r²SCAN against HSE06": {"on_each_member's_sign": {"agree": 5, "disagree": 0}, "on_each_pair's_order": {"agree": 10, "disagree": 0}, "mean_difference": -0.06, "mean_absolute_difference_as_percent_of_the_mean_size": 8.2, "mean_absolute_difference_in_changes_between_members_as_percent_of_their_mean_size": 5.6}, "r²SCAN+rVV10 against HSE06": {"on_each_member's_sign": {"agree": 5, "disagree": 0}, "on_each_pair's_order": {"agree": 9, "disagree": 0, "too_close_to_tell": 1}, "mean_difference": -0.068, "mean_absolute_difference_as_percent_of_the_mean_size": 9.3, "mean_absolute_difference_in_changes_between_members_as_percent_of_their_mean_size": 6.1}, "RPBE against HSE06": {"on_each_member's_sign": {"agree": 5, "disagree": 0}, "on_each_pair's_order": {"agree": 10, "disagree": 0}, "mean_difference": 0.054, "mean_absolute_difference_as_percent_of_the_mean_size": 7.4, "mean_absolute_difference_in_changes_between_members_as_percent_of_their_mean_size": 6.7}}}, {"quantity": "the reverse barrier, in eV", "methods_and_checks": ["Plane-wave PAW DFT, with waves that fade out about a cutoff of 510 eV and end at 561, the one k-point (¼, ¼, ¼) and 0.01 eV of Gaussian smearing. A learned potential proposed each route, and r²SCAN and HSE06 each relaxed its ends and its elastic band, unless a member's note says otherwise. The other hybrids are single points on HSE06's path, and the other functionals on r²SCAN's. Each member has its own lowest route, so the partner atoms can differ, as well as what the series changes. A route has a start and an end. Each is this route's own local minimum, with the reactants or the products side by side, and their lowest form can lie well under it. A site alone was relaxed once from the clean stack's structure, with no search for lower forms. Against 10 measured activation energies of H₂'s reaction with dangling bonds and of the H's loss, with zero-point terms, HSE06 was 0.35 eV off on average (16% of their size). That missed our marks, but beat predicting no change between like cases. The others' mean misses were: HISS 0.36 eV (17%), r²SCAN 0.39 eV (18%). At the Si and Ge of a channel, its barriers counted from H₂ in the gas were on average 0.33 eV too low (21%), and its energies to free an H atom 0.48 eV too high (18%). Some of the measured barriers count from H₂ dissolved in the oxide, which could move that first error by 0.1 eV (6%) either way. Those are all in Si, SiGe, SiC or SiO₂, and no other material's, passivant's or step's energy was checked."], "members": [{"member": "HCl", "note": "The step is Si–Si + HCl → Si–Cl + H–Si. In HSE06 and r²SCAN an atom over 5 Å away moves by over 0.4 Å between the ends, so the energies may include a change in the stack itself.", "HSE06": 3.63, "HISS": 4.02, "r²SCAN": 3.57, "r²SCAN+rVV10": 3.58, "RPBE": 2.93}, {"member": "HF", "note": "The step is Si–Si + HF → Si–F + H–Si. In HSE06 and r²SCAN an atom over 5 Å away moves by over 0.4 Å between the ends, so the energies may include a change in the stack itself. In r²SCAN another route's start, with the reactants placed otherwise, lies 0.19 eV under this one's, so the barrier from there is that much higher.", "HSE06": 3.79, "HISS": 4.25, "r²SCAN": 3.84, "r²SCAN+rVV10": 3.84, "RPBE": 3.02}, {"member": "H₂", "note": "The step is Si–Si + H₂ → Si–H + H–Si. In HSE06 an atom over 5 Å away moves by over 0.4 Å between the ends, so the energies may include a change in the stack itself.", "HSE06": 3.42, "HISS": 3.82, "r²SCAN": 3.38, "r²SCAN+rVV10": 3.39, "RPBE": 2.73}, {"member": "H₂O", "note": "The step is Si–Si + H₂O → Si–OH + H–Si. In HSE06 and r²SCAN the step between the relaxed ends differs from its name, as Si164–O246 is bonded at both ends. In HSE06 and r²SCAN an atom over 5 Å away moves by over 0.4 Å between the ends, so the energies may include a change in the stack itself. In HSE06 the path passes a well of at least 0.34 eV, so it is more than one step, and only one of its tops was climbed. In r²SCAN the path passes a well of at least 0.51 eV, so it is more than one step, and only one of its tops was climbed.", "HSE06": 2.67, "HISS": 3.11, "r²SCAN": 2.67, "r²SCAN+rVV10": 2.66, "RPBE": 1.97}, {"member": "an H atom", "note": "The step is Si–Si + a free H atom → Si• + H–Si, or a bridge of H. In HSE06 and r²SCAN an atom over 5 Å away moves by over 0.4 Å between the ends, so the energies may include a change in the stack itself.", "HSE06": 2.52, "HISS": 2.7, "LC-ωPBE": 2.65, "r²SCAN": 2.6, "r²SCAN+rVV10": 2.62, "RPBE": 2.14}], "agreement": {"margin": 0.05, "all methods": {"on_each_member's_sign": {"agree": 5, "disagree": 0}, "on_each_pair's_order": {"agree": 9, "disagree": 1}}, "HISS against HSE06": {"on_each_member's_sign": {"agree": 5, "disagree": 0}, "on_each_pair's_order": {"agree": 10, "disagree": 0}, "mean_difference": 0.374, "mean_absolute_difference_as_percent_of_the_mean_size": 11.7, "mean_absolute_difference_in_changes_between_members_as_percent_of_their_mean_size": 17.4}, "r²SCAN against HSE06": {"on_each_member's_sign": {"agree": 5, "disagree": 0}, "on_each_pair's_order": {"agree": 10, "disagree": 0}, "mean_difference": 0.006, "mean_absolute_difference_as_percent_of_the_mean_size": 1.4, "mean_absolute_difference_in_changes_between_members_as_percent_of_their_mean_size": 10.6}, "r²SCAN+rVV10 against HSE06": {"on_each_member's_sign": {"agree": 5, "disagree": 0}, "on_each_pair's_order": {"agree": 9, "disagree": 0, "too_close_to_tell": 1}, "mean_difference": 0.012, "mean_absolute_difference_as_percent_of_the_mean_size": 1.5, "mean_absolute_difference_in_changes_between_members_as_percent_of_their_mean_size": 10.9}, "RPBE against HSE06": {"on_each_member's_sign": {"agree": 5, "disagree": 0}, "on_each_pair's_order": {"agree": 9, "disagree": 1}, "mean_difference": -0.648, "mean_absolute_difference_as_percent_of_the_mean_size": 20.2, "mean_absolute_difference_in_changes_between_members_as_percent_of_their_mean_size": 22.6}}}, {"quantity": "the reaction energy, in eV", "methods_and_checks": ["Plane-wave PAW DFT, with waves that fade out about a cutoff of 510 eV and end at 561, the one k-point (¼, ¼, ¼) and 0.01 eV of Gaussian smearing. A learned potential proposed each route, and r²SCAN and HSE06 each relaxed its ends and its elastic band, unless a member's note says otherwise. The other hybrids are single points on HSE06's path, and the other functionals on r²SCAN's. Each member has its own lowest route, so the partner atoms can differ, as well as what the series changes. A route has a start and an end. Each is this route's own local minimum, with the reactants or the products side by side, and their lowest form can lie well under it. A site alone was relaxed once from the clean stack's structure, with no search for lower forms. Against 10 measured activation energies of H₂'s reaction with dangling bonds and of the H's loss, with zero-point terms, HSE06 was 0.35 eV off on average (16% of their size). That missed our marks, but beat predicting no change between like cases. The others' mean misses were: HISS 0.36 eV (17%), r²SCAN 0.39 eV (18%). At the Si and Ge of a channel, its barriers counted from H₂ in the gas were on average 0.33 eV too low (21%), and its energies to free an H atom 0.48 eV too high (18%). Some of the measured barriers count from H₂ dissolved in the oxide, which could move that first error by 0.1 eV (6%) either way. Those are all in Si, SiGe, SiC or SiO₂, and no other material's, passivant's or step's energy was checked."], "members": [{"member": "HCl", "note": "The step is Si–Si + HCl → Si–Cl + H–Si. In HSE06 and r²SCAN an atom over 5 Å away moves by over 0.4 Å between the ends, so the energies may include a change in the stack itself.", "HSE06": -3.21, "HISS": -3.57, "r²SCAN": -3.24, "r²SCAN+rVV10": -3.24, "RPBE": -2.48}, {"member": "HF", "note": "The step is Si–Si + HF → Si–F + H–Si. In HSE06 and r²SCAN an atom over 5 Å away moves by over 0.4 Å between the ends, so the energies may include a change in the stack itself. In r²SCAN another route's start, with the reactants placed otherwise, lies 0.19 eV under this one's, so the barrier from there is that much higher.", "HSE06": -2.74, "HISS": -3.14, "r²SCAN": -2.86, "r²SCAN+rVV10": -2.87, "RPBE": -1.91}, {"member": "H₂", "note": "The step is Si–Si + H₂ → Si–H + H–Si. In HSE06 an atom over 5 Å away moves by over 0.4 Å between the ends, so the energies may include a change in the stack itself.", "HSE06": -1.8, "HISS": -2.11, "r²SCAN": -1.82, "r²SCAN+rVV10": -1.84, "RPBE": -1.01}, {"member": "H₂O", "note": "The step is Si–Si + H₂O → Si–OH + H–Si. In HSE06 and r²SCAN the step between the relaxed ends differs from its name, as Si164–O246 is bonded at both ends. In HSE06 and r²SCAN an atom over 5 Å away moves by over 0.4 Å between the ends, so the energies may include a change in the stack itself. In HSE06 the path passes a well of at least 0.34 eV, so it is more than one step, and only one of its tops was climbed. In r²SCAN the path passes a well of at least 0.51 eV, so it is more than one step, and only one of its tops was climbed.", "HSE06": -2.18, "HISS": -2.56, "r²SCAN": -2.27, "r²SCAN+rVV10": -2.28, "RPBE": -1.4}, {"member": "an H atom", "note": "The step is Si–Si + a free H atom → Si• + H–Si, or a bridge of H. In HSE06 and r²SCAN an atom over 5 Å away moves by over 0.4 Å between the ends, so the energies may include a change in the stack itself.", "HSE06": -2.46, "HISS": -2.64, "LC-ωPBE": -2.58, "r²SCAN": -2.54, "r²SCAN+rVV10": -2.55, "RPBE": -2.08}], "agreement": {"margin": 0.05, "all methods": {"on_each_member's_sign": {"agree": 5, "disagree": 0}, "on_each_pair's_order": {"agree": 9, "disagree": 1}}, "HISS against HSE06": {"on_each_member's_sign": {"agree": 5, "disagree": 0}, "on_each_pair's_order": {"agree": 10, "disagree": 0}, "mean_difference": -0.326, "mean_absolute_difference_as_percent_of_the_mean_size": 13.2, "mean_absolute_difference_in_changes_between_members_as_percent_of_their_mean_size": 15.1}, "r²SCAN against HSE06": {"on_each_member's_sign": {"agree": 5, "disagree": 0}, "on_each_pair's_order": {"agree": 10, "disagree": 0}, "mean_difference": -0.068, "mean_absolute_difference_as_percent_of_the_mean_size": 2.7, "mean_absolute_difference_in_changes_between_members_as_percent_of_their_mean_size": 7.7}, "r²SCAN+rVV10 against HSE06": {"on_each_member's_sign": {"agree": 5, "disagree": 0}, "on_each_pair's_order": {"agree": 10, "disagree": 0}, "mean_difference": -0.078, "mean_absolute_difference_as_percent_of_the_mean_size": 3.1, "mean_absolute_difference_in_changes_between_members_as_percent_of_their_mean_size": 7.7}, "RPBE against HSE06": {"on_each_member's_sign": {"agree": 5, "disagree": 0}, "on_each_pair's_order": {"agree": 9, "disagree": 1}, "mean_difference": 0.702, "mean_absolute_difference_as_percent_of_the_mean_size": 28.3, "mean_absolute_difference_in_changes_between_members_as_percent_of_their_mean_size": 28.4}}}, {"quantity": "the top's height over the separated reactants, with the site neutral, any molecule in the gas and any carrier at the band edge of amorphous InGaZnO₄, in eV", "methods_and_checks": ["Plane-wave PAW DFT, with waves that fade out about a cutoff of 510 eV and end at 561, the one k-point (¼, ¼, ¼) and 0.01 eV of Gaussian smearing. A learned potential proposed each route, and r²SCAN and HSE06 each relaxed its ends and its elastic band, unless a member's note says otherwise. The other hybrids are single points on HSE06's path, and the other functionals on r²SCAN's. Each member has its own lowest route, so the partner atoms can differ, as well as what the series changes. A route has a start and an end. Each is this route's own local minimum, with the reactants or the products side by side, and their lowest form can lie well under it. A site alone was relaxed once from the clean stack's structure, with no search for lower forms. Against 10 measured activation energies of H₂'s reaction with dangling bonds and of the H's loss, with zero-point terms, HSE06 was 0.35 eV off on average (16% of their size). That missed our marks, but beat predicting no change between like cases. The others' mean misses were: HISS 0.36 eV (17%), r²SCAN 0.39 eV (18%). At the Si and Ge of a channel, its barriers counted from H₂ in the gas were on average 0.33 eV too low (21%), and its energies to free an H atom 0.48 eV too high (18%). Some of the measured barriers count from H₂ dissolved in the oxide, which could move that first error by 0.1 eV (6%) either way. Those are all in Si, SiGe, SiC or SiO₂, and no other material's, passivant's or step's energy was checked."], "members": [{"member": "HCl", "note": "The step is Si–Si + HCl → Si–Cl + H–Si. In HSE06 and r²SCAN an atom over 5 Å away moves by over 0.4 Å between the ends, so the energies may include a change in the stack itself.", "HSE06": 1.54, "HISS": 1.47, "r²SCAN": 1.15, "r²SCAN+rVV10": 0.82, "RPBE": 2.33}, {"member": "HF", "note": "The step is Si–Si + HF → Si–F + H–Si. In HSE06 and r²SCAN an atom over 5 Å away moves by over 0.4 Å between the ends, so the energies may include a change in the stack itself. In r²SCAN another route's start, with the reactants placed otherwise, lies 0.19 eV under this one's, so the barrier from there is that much higher.", "HSE06": 0.93, "HISS": 0.92, "r²SCAN": 0.68, "r²SCAN+rVV10": 0.5, "RPBE": 1.37}, {"member": "H₂", "note": "The step is Si–Si + H₂ → Si–H + H–Si. In HSE06 an atom over 5 Å away moves by over 0.4 Å between the ends, so the energies may include a change in the stack itself.", "HSE06": 1.78, "HISS": 1.82, "r²SCAN": 1.65, "r²SCAN+rVV10": 1.54, "RPBE": 2.16}, {"member": "H₂O", "note": "The step is Si–Si + H₂O → Si–OH + H–Si. In HSE06 and r²SCAN the step between the relaxed ends differs from its name, as Si164–O246 is bonded at both ends. In HSE06 and r²SCAN an atom over 5 Å away moves by over 0.4 Å between the ends, so the energies may include a change in the stack itself. In HSE06 the path passes a well of at least 0.34 eV, so it is more than one step, and only one of its tops was climbed. In r²SCAN the path passes a well of at least 0.51 eV, so it is more than one step, and only one of its tops was climbed.", "HSE06": 0.22, "HISS": 0.2, "r²SCAN": -0.1, "r²SCAN+rVV10": -0.34, "RPBE": 0.77}, {"member": "an H atom", "note": "The step is Si–Si + a free H atom → Si• + H–Si, or a bridge of H. In HSE06 and r²SCAN an atom over 5 Å away moves by over 0.4 Å between the ends, so the energies may include a change in the stack itself.", "HSE06": 0.25, "HISS": 0.22, "LC-ωPBE": 0.25, "r²SCAN": 0.09, "r²SCAN+rVV10": 0.01, "RPBE": 0.45}], "agreement": {"margin": 0.05, "all methods": {"on_each_member's_sign": {"agree": 3, "disagree": 1, "too_close_to_tell": 1}, "on_each_pair's_order": {"agree": 8, "disagree": 2}}, "HISS against HSE06": {"on_each_member's_sign": {"agree": 5, "disagree": 0}, "on_each_pair's_order": {"agree": 9, "disagree": 0, "too_close_to_tell": 1}, "mean_difference": -0.018, "mean_absolute_difference_as_percent_of_the_mean_size": 3.6, "mean_absolute_difference_in_changes_between_members_as_percent_of_their_mean_size": 5.4}, "r²SCAN against HSE06": {"on_each_member's_sign": {"agree": 4, "disagree": 1}, "on_each_pair's_order": {"agree": 9, "disagree": 0, "too_close_to_tell": 1}, "mean_difference": -0.25, "mean_absolute_difference_as_percent_of_the_mean_size": 26.5, "mean_absolute_difference_in_changes_between_members_as_percent_of_their_mean_size": 15.4}, "r²SCAN+rVV10 against HSE06": {"on_each_member's_sign": {"agree": 3, "disagree": 1, "too_close_to_tell": 1}, "on_each_pair's_order": {"agree": 9, "disagree": 0, "too_close_to_tell": 1}, "mean_difference": -0.438, "mean_absolute_difference_as_percent_of_the_mean_size": 46.4, "mean_absolute_difference_in_changes_between_members_as_percent_of_their_mean_size": 29.0}, "RPBE against HSE06": {"on_each_member's_sign": {"agree": 5, "disagree": 0}, "on_each_pair's_order": {"agree": 8, "disagree": 1, "too_close_to_tell": 1}, "mean_difference": 0.472, "mean_absolute_difference_as_percent_of_the_mean_size": 50.0, "mean_absolute_difference_in_changes_between_members_as_percent_of_their_mean_size": 30.6}}}]}